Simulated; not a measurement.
{"formula": "CaSn2S3", "space_group": "I4/mmm", "property": "Seebeck coefficient against doping and temperature", "of": {"carriers": "holes"}, "method": {"name": "Boltzmann equation at a constant relaxation time, on r²SCAN's bands with spin–orbit coupling", "program": "The DFT code and BoltzTraP2 26.3.1", "known_error": "In our tests on 18 doped crystals with gaps under 1 eV in r²SCAN, it missed 76 measured coefficients by 24 μV/K in the median, and nine in ten by under 100. Our checks add no k-points between the lines that a note describes, so a value can occasionally be off by several times what they show, above all where many bands cross near an edge, as in a supercell."}, "notes": ["The undoped values hang on the gap, and the coefficient above all on the assumption that electrons and holes have the same relaxation time. At 300 K they hold only for a perfect crystal, since a real one's defects can outnumber so few carriers.", "Each mass is that of one parabolic band with as many holes and the same conductivity or Seebeck coefficient. Those are of the holes alone, and count the undoped crystal's own among them.", "While one sign of carrier conducts, the coefficient depends on how the relaxation time changes with energy, and not on its length. The second set of values has scattering in proportion to the density of states, which in doped crystals missed measurements by more, nearly always falling short, and sometimes had the wrong sign.", "Doping only moves the Fermi level in the static crystal's bands, which is crude at 10²¹ per cm³. Phonon drag and polarons are left out, and whether the crystal can be so doped or so heated isn't calculated."], "caution": "Some of these results are doubtful; see the notes after them.", "structure": {"cell": {"a": 4.086, "c": 17.423}, "sites": [["Ca", "2a", 0, 0, 0], ["Sn", "4e", 0, 0, 0.3358], ["S", "2b", 0, 0, 0.5], ["S", "4e", 0, 0, 0.1625]], "relaxed_in": "r²SCAN", "starting_structure": "a calculated one from the Alexandria database"}, "values": {"net_doping_per_cm3": [1e+18, 1e+19, 1e+20, 1e+21], "seebeck_coefficient_microvolt_per_K": {"300 K": [366, 184, 62, null], "600 K": [184, 265, 119, null], "900 K": [82, 180, 165, 66]}, "seebeck_coefficient_with_scattering_by_density_of_states_microvolt_per_K": {"300 K": [301, 120, 27, null], "600 K": [243, 201, 62, null], "900 K": [138, 173, 96, 6]}, "seebeck_coefficient_by_axis_microvolt_per_K": {"a": {"300 K": [367, 185, 62, null], "600 K": [184, 266, 120, null], "900 K": [84, 182, 166, 63]}, "c": {"300 K": [349, 162, 21, null], "600 K": [166, 224, 75, null], "900 K": [16, 122, 143, 165]}}, "conductivity_over_relaxation_time_1e18_per_ohm_m_s": {"300 K": [0.26, 2.4, 17, null], "600 K": [0.58, 2.0, 16, null], "900 K": [2.3, 2.9, 14, 92]}, "conductivity_over_relaxation_time_by_axis_1e18_per_ohm_m_s": {"a": {"300 K": [0.38, 3.5, 25, null], "600 K": [0.85, 3.0, 23, null], "900 K": [3.4, 4.3, 21, 130]}, "c": {"300 K": [0.03, 0.27, 1.1, null], "600 K": [0.052, 0.18, 0.95, null], "900 K": [0.19, 0.22, 0.85, 8.0]}}, "undoped_seebeck_coefficient_microvolt_per_K": {"300 K": 172, "600 K": 93, "900 K": 67}, "undoped_seebeck_coefficient_with_scattering_by_density_of_states_microvolt_per_K": {"300 K": 448, "600 K": 208, "900 K": 131}, "undoped_seebeck_coefficient_by_axis_microvolt_per_K": {"a": {"300 K": 167, "600 K": 93, "900 K": 69}, "c": {"300 K": 310, "600 K": 84, "900 K": 1}}, "undoped_conductivity_over_relaxation_time_1e18_per_ohm_m_s": {"300 K": 0.0099, "600 K": 0.52, "900 K": 2.3}, "undoped_conductivity_over_relaxation_time_by_axis_1e18_per_ohm_m_s": {"a": {"300 K": 0.014, "600 K": 0.75, "900 K": 3.4}, "c": {"300 K": 0.00099, "600 K": 0.045, "900 K": 0.18}}, "undoped_carriers_of_each_sign_per_cm3": {"300 K": 2.4e+16, "600 K": 1.6e+18, "900 K": 8.7e+18}, "fermi_level_below_the_valence_band_top_eV": {"300 K": [-0.05, 0.02, 0.15, null], "600 K": [-0.12, -0.03, 0.13, null], "900 K": [-0.12, -0.08, 0.1, 0.49]}, "conductivity_mass_in_electron_masses": {"300 K": [0.11, 0.12, 0.17, null], "600 K": [0.14, 0.14, 0.18, null], "900 K": [0.17, 0.17, 0.2, 0.31]}, "seebeck_mass_in_electron_masses": {"300 K": [0.37, 0.39, 0.45, null], "600 K": [0.43, 0.43, 0.48, null], "900 K": [0.48, 0.48, 0.52, 0.75]}, "highest_power_factor_over_relaxation_time_1e10_W_per_m_K2_s": {"300 K": 8.9, "600 K": 22, "900 K": 43}, "doping_at_that_power_factor_per_cm3": {"300 K": 2e+19, "600 K": 7e+19, "900 K": 4e+20}, "seebeck_coefficient_at_that_power_factor_microvolt_per_K": {"300 K": 134, "600 K": 143, "900 K": 99}, "with_a_coefficient_of_at_least_100_microvolt_per_K": {"highest_power_factor_over_relaxation_time_1e10_W_per_m_K2_s": {"900 K": 43}, "doping_at_that_power_factor_per_cm3": {"900 K": 4e+20}, "seebeck_coefficient_at_that_power_factor_microvolt_per_K": {"900 K": 100}}, "gap_of_these_bands_eV": 0.32}, "ground_state": {"method": "r²SCAN", "program": "dft", "energy_above_hull_meV_per_atom": 75, "magnetic_order": "none"}, "notes_on_the_results": {"notes": ["The undoped crystal's own electrons and holes change the coefficient by 10 μV/K or more up to 10¹⁹ per cm³ at 600 K and up to 10¹⁹ at 900 K, and the second set's often at heavier doping and lower temperature too. Those values hang on the gap, and on giving electrons and holes the same relaxation time. r²SCAN usually makes a gap too narrow. HSE06 gives these bands a gap of 0.47 eV.", "The bands have a gap of 0.32 eV, against a gap of 0.38 eV without spin–orbit coupling.", "Within 0.3 eV of their top, the valence bands have maxima at a point near k = (0.52, 0, 0) (4 valleys) and at a point near k = (0.48, 0, 0) (4 valleys, 0.28 eV lower). Here k is in the reciprocal axes of the conventional cell. Valleys with a barrier of under 15 meV between them count as one. Where two bands cross, the interpolation can make the crossing look like a valley.", "The sums count the calculated bands' states within 1.2 eV of the band edges, with BoltzTraP2's limit on the Fermi function's argument (fd._FD_XMAX) set to 60. For the second set, our script finds the mean squared velocity at each energy in bins of 0.005 meV, on up to eight randomly shifted k-meshes.", "BoltzTraP2 interpolated the bands from 397 k-points that symmetry leaves distinct, and misses further points near the edges by about 2 meV. The crystal's lattice planes lie up to 8.7 Å apart, so each k-point near a band edge was put on a line of 12 across the zone, at right angles to those planes. As a check, the sums were repeated with lines of half as many, and with a Fourier series that is smoother from one line to the next, each time with other random shifts. That changes the given tables of Seebeck coefficients and conductivities by 1% or less, with a coefficient's size taken as at least 86 μV/K and at most 500.", "A null Seebeck coefficient at one doping is where the Fermi level would lie over 0.5 eV beyond the gap, which wasn't calculated.", "The values without an axis are for grains of all orientations side by side. It can conduct under 5% as well along c as it does at best, so the coefficient there is of little use, and a few carriers of the other sign can set it.", "The highest power factor is sought among the dopings of 10¹⁷ to 10²¹ per cm³ that give the coefficient the carriers' own sign, and leave the Fermi level within 0.5 eV of the gap. At 900 K its coefficient is under 100 μV/K in size, so the carriers' own conduction of heat would leave a poor thermoelectric.", "The remaining notes are on the crystal's structure and ground state.", "In r²SCAN, a gap as narrow as this crystal's is often half the real one, or less."]}, "run_times": {"this_property": ["r²SCAN+SOC single point with band energies, 4 runs (6 atoms, 147 k-points): from 8 s (bands at 30 k-points) to 15 s (bands at 84 k-points) on 16 vCPUs (Intel Xeon), summing to 46 s.", "r²SCAN+SOC single point with band energies (6 atoms, 147 k-points, bands at 126 k-points): 44 s on 4 vCPUs (Intel Xeon).", "BoltzTraP2, band interpolation and Boltzmann transport, 3 runs (6 atoms, 6 bands): from 9 s (397 irreducible k-points) to 17 s (350 irreducible k-points) on 4 vCPUs (AMD EPYC), summing to 43 s.", "BoltzTraP2, band interpolation and search for valleys (6 atoms, 6 bands, 277 irreducible k-points): 11 s on 4 vCPUs (AMD EPYC).", "Together these used 19 vCPU-minutes."]}}